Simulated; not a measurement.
{"formula": "CoC8O4F4·4H2O", "space_group": "P-1", "property": "surface energy and band edges", "of": {"face": "(1 0 1)", "termination": "H (out of OH), with O (out of OH) at 0.81 Å and H at 0.94 Å beneath it as cut"}, "method": {"name": "r²SCAN+U+rVV10 (U = 2.3 eV on Co) on a slab, with HSE06 for the band edges that are marked so", "program": "dft", "known_error": "Magnets with a gap are untested, and on ten faces of other crystals ionisation energies were on average 0.8 eV too low in r²SCAN and 0.4 eV off in HSE06, and up to 1.7 and 1.1 too low. No slab in those tests had a U."}, "notes": ["The slab was started in the crystal's magnetic order, and no other was tried at the face.", "Layers, chains or molecules can stay where the learned potential left them, with forces under the limit, so the outer atoms' moves are unsure.", "The moments are sizes, for each element's outermost atoms, however deep those lie. Each is within a sphere whose radius is about 0.4 of its atom's shortest bond, so a change in that bond at the face changes the value by that alone.", "The cut isn't flat, but goes round some atoms.", "The cut breaks only hydrogen bonds, 3.0 H···O (1.78 Å) per nm², for the two new faces together.", "In the slab's middle, the orbitals that have a U started from the crystal's own filling. Near its faces they went on from a thinner slab's, which had started from that too. The free atoms were slightly shaken. The outer ions' other fillings weren't searched, and one may lie lower.", "The slab is bare and stoichiometric. A learned potential (PET-OMat) chose its cut and starting positions, from which r²SCAN+U+rVV10 relaxed it, with its middle held. A reconstruction may have been missed.", "The remaining notes are on the crystal's structure and ground state.", "In our tests on oxides, the gap in r²SCAN with a U missed measured ones by 0.5 eV on average, and was about as often too wide as too narrow.", "r²SCAN+U+rVV10 can choose the wrong magnetic order, or give one to a crystal that really has none."], "caution": "Some of these results are doubtful; see the notes after them.", "values": {"surface_energy_J_per_m2": 0.2, "ionisation_energy_eV": 6.03, "electron_affinity_eV": 2.8, "ionisation_energy_hse06_eV": 6.5, "electron_affinity_hse06_eV": 2.47, "gap_at_face_eV": 3.23, "tensile_surface_stress_averaged_over_directions_N_per_m": 0.3, "outer_atoms_move_out_from_slab_middle_A": {"H": -0.12}, "moment_within_spheres_of_topmost_atoms_μB": {"Co": 2.64}, "their_moment_within_spheres_in_the_crystal_μB": {"Co": 2.64}}, "structure": {"cell": {"a": 5.054, "b": 6.43, "c": 9.004, "alpha": 73.03, "beta": 91.15, "gamma": 74.65}, "sites": [["Co", "1a", 0, 0, 0], ["H", "2i", 0.1611, 0.174, 0.2119], ["H", "2i", 0.188, 0.5882, 0.0853], ["H", "2i", 0.3152, 0.6545, 0.9283], ["H", "2i", 0.4255, -0.0003, 0.1793], ["C", "2i", 0.1845, 0.3652, 0.7625], ["C", "2i", 0.3428, 0.4364, 0.6259], ["C", "2i", 0.3824, 0.3262, 0.5127], ["C", "2i", 0.4614, 0.6128, 0.6085], ["O", "2i", 0.0221, 0.5192, 0.8025], ["O", "2i", 0.2273, 0.1549, 0.8262], ["O", "2i", 0.2244, 0.0395, 0.1792], ["O", "2i", 0.2936, 0.6901, 0.0254], ["F", "2i", 0.264, 0.163, 0.5161], ["F", "2i", 0.4339, 0.7263, 0.7134]], "relaxed_in": "r²SCAN+U+rVV10 (U = 2.3 eV on Co)", "starting_structure": "a measured one from the Crystallography Open Database", "slab": {"atoms": 145, "thickness_A": 20.2, "surface_cell": {"a": 6.43, "b": 10.41, "gamma": 82.9}}}, "ground_state": {"method": "r²SCAN+U+rVV10", "program": "dft", "energy_above_hull_meV_per_atom": 202, "magnetic_order": "ferromagnetic", "kind_of_order_is_decided_in_this_method": false}, "notes_on_the_results": {"notes": ["In HSE06 the crystal and the slab may have their open shells in different states, so its band edges are less sure.", "The remaining notes are on the crystal's structure and ground state.", "Its volume ends 7% smaller than in the measured structure from which it began. The calculation leaves out thermal and zero-point expansion.", "The magnetic order is undecided, since the lowest states are too close to rank with confidence."]}, "run_times": {"this_property": ["The learned potential PET-OMat, first guess at the structure, which DFT may not use (29 atoms): 15 s on 4 vCPUs (AMD EPYC).", "The learned potential PET-OMat, screening and relaxations of candidate slabs, 5 runs: from 11 s (at most 96 atoms) to 8.9 min (at most 200 atoms, 1 face) on 16 vCPUs, summing to 26 min.", "r²SCAN+U+rVV10 relaxation in a fixed cell, 11 runs (spin-polarised): from 42 s (29 atoms, 48 k-points, 7 steps) to 5.5 min (116 atoms, 4 k-points, cell with vacuum, 14 steps) on 16 vCPUs (AMD EPYC), summing to 30 min.", "r²SCAN+U+rVV10 single point, 15 runs (spin-polarised): from 12 s (29 atoms, 48 k-points) to 3.4 min (174 atoms, 9 k-points, cell with vacuum) on 16 vCPUs, summing to 18 min.", "r²SCAN+U+rVV10 single point with band energies, 6 runs (spin-polarised): from 8 s (29 atoms, 24 k-points, bands at 1 k-point) to 5.3 min (174 atoms, 9 k-points, bands at 14 k-points, cell with vacuum) on 16 vCPUs (AMD EPYC), summing to 16 min.", "HSE06 single point with band energies (29 atoms, 24 k-points, bands at 2 k-points, spin-polarised): 57 s on 16 vCPUs (AMD EPYC).", "HSE06 single point, 4 runs (spin-polarised, cell with vacuum): from 4.1 min (58 atoms, 6 k-points) to 7.3 min (116 atoms, 4 k-points) on 16 vCPUs (AMD EPYC), summing to 23 min.", "Together these used 30 vCPU-hours.", "These runs were for 4 cuts of its faces together."]}}